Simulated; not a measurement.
{"formula": "Y2Be2GeO7", "space_group": "P-42_1m", "property": "Seebeck coefficient against doping and temperature", "of": {"carriers": "holes"}, "method": {"name": "Boltzmann equation at a constant relaxation time, on r²SCAN's bands with spin–orbit coupling", "program": "The DFT code and BoltzTraP2 26.3.1", "known_error": "In our only tests with gaps over 1 eV in r²SCAN, on three oxides and TiCoSb, whose gaps reach 2.2 eV, it fell short of all 14 measured coefficients, typically by a third."}, "notes": ["BoltzTraP2 interpolated the bands from 71 k-points that symmetry leaves distinct, and misses further points near the edges by about 2 meV.", "Each mass is that of one parabolic band with as many holes and the same conductivity or Seebeck coefficient.", "The values without an axis are for grains of all orientations side by side.", "While one sign of carrier conducts, the coefficient depends on how the relaxation time changes with energy, and not on its length. The second set of values has scattering in proportion to the density of states, which in doped crystals missed measurements by more, nearly always falling short, and sometimes had the wrong sign.", "Doping only moves the Fermi level in the static crystal's bands, which is crude at 10²¹ per cm³. Phonon drag and polarons are left out, and whether the crystal can be so doped or so heated isn't calculated.", "The remaining notes are on the crystal's structure and ground state.", "The gap in r²SCAN is typically 20 to 30% too narrow, by our tests."], "caution": "Some of these results are doubtful; see the notes after them.", "values": {"net_doping_per_cm3": [1e+18, 1e+19, 1e+20, 1e+21], "seebeck_coefficient_microvolt_per_K": {"300 K": [787, 589, 392, 202], "600 K": [846, 648, 449, 251], "900 K": [878, 680, 481, 283]}, "seebeck_coefficient_with_scattering_by_density_of_states_microvolt_per_K": {"300 K": [661, 464, 272, 119], "600 K": [797, 599, 401, 214], "900 K": [853, 655, 457, 263]}, "seebeck_coefficient_by_axis_microvolt_per_K": {"a": {"300 K": [783, 585, 388, 199], "600 K": [846, 647, 449, 251], "900 K": [877, 679, 481, 282]}, "c": {"300 K": [803, 604, 407, 212], "600 K": [847, 648, 450, 250], "900 K": [879, 681, 483, 284]}}, "conductivity_over_relaxation_time_1e18_per_ohm_m_s": {"300 K": [0.0049, 0.049, 0.48, 4.4], "600 K": [0.0031, 0.031, 0.31, 3.0], "900 K": [0.0024, 0.024, 0.24, 2.3]}, "conductivity_over_relaxation_time_by_axis_1e18_per_ohm_m_s": {"a": {"300 K": [0.0058, 0.058, 0.57, 5.2], "600 K": [0.0037, 0.037, 0.37, 3.5], "900 K": [0.0028, 0.028, 0.28, 2.7]}, "c": {"300 K": [0.0029, 0.029, 0.29, 2.8], "600 K": [0.002, 0.02, 0.2, 1.9], "900 K": [0.0015, 0.015, 0.15, 1.5]}}, "fermi_level_below_the_valence_band_top_eV": {"300 K": [-0.16, -0.1, -0.04, 0.02], "600 K": [-0.4, -0.28, -0.16, -0.04], "900 K": [-0.65, -0.47, -0.29, -0.11]}, "conductivity_mass_in_electron_masses": {"300 K": [5.8, 5.8, 5.9, 6.4], "600 K": [9.0, 9.0, 9.0, 9.5], "900 K": [12, 12, 12, 12]}, "seebeck_mass_in_electron_masses": {"300 K": [9.7, 9.7, 9.8, 9.7], "600 K": [7.7, 7.7, 7.6, 7.4], "900 K": [6.5, 6.5, 6.5, 6.4]}, "highest_power_factor_over_relaxation_time_1e10_W_per_m_K2_s": {"300 K": 18, "600 K": 19, "900 K": 18}, "doping_at_that_power_factor_per_cm3": {"300 K": 1e+21, "600 K": 1e+21, "900 K": 1e+21}, "seebeck_coefficient_at_that_power_factor_microvolt_per_K": {"300 K": 202, "600 K": 251, "900 K": 283}, "gap_of_these_bands_eV": 5.37}, "structure": {"cell": {"a": 7.393, "c": 4.785}, "sites": [["Y", "4e", 0.1585, 0.6585, 0.4949], ["Be", "4e", 0.3648, 0.8648, 0.0479], ["Ge", "2a", 0, 0, 0], ["O", "2c", 0, 0.5, 0.8138], ["O", "4e", 0.3577, 0.8577, 0.7182], ["O", "8f", 0.0814, 0.1711, 0.7842]], "relaxed_in": "r²SCAN", "starting_structure": "a measured one from the Crystallography Open Database"}, "ground_state": {"method": "r²SCAN", "program": "dft", "energy_above_hull_meV_per_atom": 0, "magnetic_order": "none"}, "notes_on_the_results": {"notes": ["The holes are so heavy that they may hop rather than move in bands, which the calculation assumes.", "The bands have a gap of 5.37 eV, against a gap of 5.39 eV without spin–orbit coupling.", "Within 0.3 eV of their top, the valence bands have maxima at Γ (one valley), at Γ (one valley, 0.03 eV lower), at Z (one valley, shared by 2 bands, 0.03 eV lower), at M (one valley, 0.10 eV lower) and further off at other points. Valleys with a barrier of under 15 meV between them count as one.", "The highest power factor is sought among the dopings of 10¹⁷ to 10²¹ per cm³ that give the coefficient the carriers' own sign, and leave the Fermi level within 0.5 eV of the gap. At 300, 600 and 900 K it is still rising at one of those limits."]}, "run_times": {"this_property": ["r²SCAN+SOC single point with band energies, 3 runs (24 atoms, 45 k-points): from 13 s (bands at 26 k-points) to 46 s (bands at 56 k-points) on 16 vCPUs (AMD EPYC), summing to 83 s.", "BoltzTraP2, band interpolation and Boltzmann transport (24 atoms, 36 bands, 71 irreducible k-points): 9 s on 4 vCPUs (AMD EPYC).", "BoltzTraP2, band interpolation and search for valleys (24 atoms, 36 bands, 71 irreducible k-points): 3 s on 4 vCPUs (AMD EPYC).", "Together these used 23 vCPU-minutes."]}}